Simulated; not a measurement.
{"material": "amorphous Ge₂₀S₄₂Te₃₈", "nominal_atomic_percent": {"Ge": 20.0, "S": 42.0, "Te": 38.0}, "how_its_cells_were_made": "A learned potential (a NEP) cooled 6 melts of about 100 atoms (starting temperature 1200 K) at 0.7 K/ps, under 0.3 GPa, and another, PET-MAD, annealed them. VASP, in r²SCAN+rVV10 without spin, then relaxed each glass's atoms and volume at 0 K. The melts were cooled under a load, which was chosen to bring six trial glasses near their measured densities. So fast a quench leaves more disorder than a real glass has, and the composition may really crystallise or unmix.", "caution": "Some of these results are doubtful; see the notes after them.", "cell": "Number 6 of 6. One cell's values scatter about the glass's.", "atoms_in_the_cell": {"Ge": 20, "S": 42, "Te": 38}, "structure": {"method": "A learned potential's quench, last relaxed in r²SCAN+rVV10 by our DFT code.", "cubic_cell_side_angstrom": 14.657, "positions_angstrom": {"Ge": [[8.42, 13.98, 8.0], [11.55, 9.54, 5.65], [6.9, 4.82, 10.97], [5.04, 7.48, 10.01], [10.45, 4.62, 14.23], [7.18, 14.12, 11.24], [9.07, 2.33, 11.72], [6.85, 8.54, 0.97], [7.15, 5.79, 7.75], [8.34, 5.68, 1.98], [10.12, 11.62, 14.18], [10.12, 8.0, 0.24], [10.0, 4.72, 9.45], [4.1, 10.56, 1.48], [9.42, 11.76, 10.48], [7.36, 11.81, 1.77], [0.6, 5.76, 0.83], [9.41, 10.72, 7.28], [9.85, 2.7, 2.23], [9.77, 14.41, 1.77]], "S": [[5.38, 6.19, 11.83], [11.23, 13.35, 0.46], [12.67, 7.87, 6.6], [8.66, 1.45, 0.8], [6.99, 2.99, 12.23], [10.91, 11.36, 12.1], [9.32, 9.1, 5.77], [7.67, 9.79, 2.61], [5.47, 14.59, 12.57], [7.31, 11.91, 11.06], [6.31, 6.61, 1.98], [11.34, 6.58, 13.65], [9.39, 9.86, 9.34], [11.19, 9.93, 0.55], [4.86, 9.57, 10.74], [2.63, 6.77, 0.94], [1.45, 11.01, 11.04], [2.09, 11.0, 0.82], [14.03, 7.58, 1.08], [10.96, 1.02, 3.19], [7.93, 11.98, 14.28], [6.74, 0.23, 9.2], [10.21, 13.45, 9.22], [9.52, 2.53, 9.56], [5.24, 12.48, 1.83], [6.9, 7.73, 8.8], [8.89, 5.81, 11.07], [11.49, 3.99, 1.44], [11.52, 11.39, 6.91], [10.93, 3.01, 12.79], [8.58, 4.06, 3.52], [6.23, 4.15, 8.95], [9.95, 7.18, 2.32], [3.96, 9.2, 3.22], [9.04, 0.17, 12.26], [5.18, 9.43, 14.5], [9.33, 5.45, 7.42], [7.7, 12.12, 6.94], [8.28, 4.75, 14.62], [8.58, 13.1, 3.13], [12.36, 9.98, 3.61], [8.2, 8.27, 13.86]], "Te": [[14.23, 2.07, 1.13], [9.11, 1.18, 6.35], [2.95, 9.57, 12.21], [3.83, 13.02, 11.78], [2.33, 1.73, 11.74], [1.99, 0.17, 5.26], [6.53, 2.15, 6.21], [2.36, 2.84, 5.9], [12.9, 1.16, 10.34], [5.89, 5.8, 5.51], [13.1, 6.39, 4.69], [2.4, 3.94, 10.11], [1.41, 11.23, 4.29], [12.4, 0.3, 6.35], [3.76, 12.01, 7.92], [12.56, 5.07, 9.86], [13.59, 8.41, 12.21], [1.53, 8.51, 2.29], [3.83, 2.39, 0.4], [5.98, 1.12, 3.7], [4.19, 7.85, 6.25], [0.82, 6.09, 11.46], [0.28, 3.43, 7.63], [3.0, 6.81, 8.52], [14.17, 14.35, 8.32], [4.37, 13.54, 5.66], [14.49, 0.49, 12.39], [14.38, 9.64, 9.84], [2.84, 14.4, 9.57], [0.41, 4.12, 2.87], [13.47, 12.08, 4.04], [11.9, 7.75, 10.07], [12.71, 3.09, 5.97], [0.05, 4.21, 13.47], [1.66, 10.39, 6.93], [1.15, 6.78, 4.74], [4.51, 3.33, 2.87], [1.9, 0.54, 0.97]]}}, "density": {"method": "The volume that VASP's r²SCAN+rVV10 gave after the learned potential's quench.", "known_error": "It was about 4% under the measured density in 32 chalcogenide glasses and films.", "g_per_cm3": 4.03}, "thermal_conductivity": {"method": "Calculated by the harmonic theory of Allen and Feldman, in r²SCAN+rVV10 without spin, by our plane-wave PAW DFT code. That relaxed the cell's atoms again at its volume, to 0.003 eV/Å, and found its force constants by perturbation theory, at 300 eV and Γ. They were interpolated to 4×4×4 wavevectors, with the long-ranged forces of the Born charges. A mode's diffusivity sums its couplings to the others by the heat flux, and we gave that sum's delta function a Gaussian's standard deviation of 0.46 meV, which is four spacings of the lower half of the modes. The modes have Bose–Einstein statistics, and the structure is frozen at every temperature. Anharmonicity, the long free paths of sound waves, any electrons' heat and a film's interfaces are left out.", "known_error": "It usually reads low, and it failed its check on changes. For about 35 chalcogenide glasses and films at room temperature, it gave a median of about 0.75 of the measured value, and 0.6 to 1.15 for eight in ten. Most bulk selenides read about 0.7, as did Ge₂Sb₂Te₅, the best-measured film, while one laboratory's films and two Te-rich glasses mostly read high. It followed the changes among bulk Ge–Ga–Se glasses, but among like tellurides it did worse than assuming none. Other temperatures are unchecked, and many such glasses soften or crystallise below 600 K.", "at_300_k_w_per_m_k": 0.148, "along_x_y_and_z_at_300_k_w_per_m_k": [0.115, 0.21, 0.119], "by_temperature_w_per_m_k": {"100 K": 0.126, "150 K": 0.137, "200 K": 0.143, "250 K": 0.146, "300 K": 0.148, "400 K": 0.15, "500 K": 0.151, "600 K": 0.151}}, "dielectric_response": {"method": "Perturbation theory in r²SCAN+rVV10 by our DFT code, on one shifted k-point, with the ions' part from the harmonic modes at Γ. One soft mode can dominate that part in a cell.", "known_error": "These weren't checked against measurements, and defect levels in a quenched cell's gap can inflate them. In 99 chalcogenide cells the electronic constant was a median 6% above that of a method in VASP, and the static one 9%.", "electronic_dielectric_constant": 7.78, "static_dielectric_constant": 13.3, "mean_born_charges_e": {"Ge": 2.68, "S": -1.51, "Te": 0.25}}, "notes_on_the_results": {"caution": ["Some or all of this glass's cells have partly unmixed, into domains about as wide as a cell. So the values can depend on the cell's size, and needn't be a uniform glass's. "]}, "run_times": ["r²SCAN+rVV10 relaxation, perturbation theory with a field and Allen–Feldman sums in our DFT code (100 atoms): 913 s on 16 vCPUs (AMD EPYC)."]}